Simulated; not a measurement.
{"formula": "Al", "space_group": "Pm-3n", "property": "orbital make-up of the electronic states", "method": {"name": "r²SCAN, with Löwdin's projections of the states", "program": "our DFT code", "known_error": "In our tests on 61 crystals, our DFT code and VASP agreed within 0.05 eV on a centre and 1 point on a share nine times in ten, but another choice of orbitals often changes a share by 10 to 60% of itself, and typically moves a centre by 0.1 eV, or by 0.3 for an early metal's d and 0.7 for a metal's p."}, "notes": ["Our DFT code projects the states on free atoms' orbitals, made orthogonal by Löwdin's method, and our own script averages over energy, so counts and shares are approximate.", "A shell's centre is the mean energy of the middle 80% of its filled states, over all its element's atoms, and its marks are the means around their 10% and 90% points. Its count includes its share of the bonds, so a formally empty shell has one too.", "Energies are from the Fermi level, and states are counted down to −17 eV. A shell may have gaps between its marks, so its centre is a mean and needn't be a level. Weight in a distant band can pull a mark far out, and the centre too.", "Densities of states are of both spins, and are converged to about 5%, except beside narrow peaks and in dips. Those at the Fermi level are averaged over about 0.1 eV, so beside a steep edge they take in its tail.", "The rest of the states lies in shells that aren't named, such as most elements' outer s, or in no orbital, as between the atoms."], "caution": "The crystal's structure or ground state is in some doubt; see the notes after the results.", "values": {"filled_shells": {"Al 3p": {"electrons_per_atom": 2.0, "centre_eV": -4.46, "lower_mark_eV": -9.0, "upper_mark_eV": -0.8}}, "states_at_the_fermi_level_per_eV_per_atom": 0.41, "mean_states_per_eV_per_atom_in_ranges_from_the_fermi_level": {"−1.5 to 0 eV": 0.38, "−0.3 to 0 eV": 0.41, "0 to 0.3 eV": 0.37, "0 to 1.5 eV": 0.39}, "shares_at_the_fermi_level_percent": {"Al 3p": 67, "the rest": 33}, "states_at_the_fermi_level_per_eV_per_atom_of_its_element": {"Al 3p": 0.27}}, "structure": {"cell": {"a": 5.073}, "sites": [["Al", "2a", 0, 0, 0], ["Al", "6c", 0.25, 0, 0.5]], "relaxed_in": "r²SCAN", "starting_structure": "a calculated one from the Open Quantum Materials Database"}, "ground_state": {"method": "r²SCAN", "program": "our DFT code", "energy_above_hull_meV_per_atom": 93, "magnetic_order": "none"}, "notes_on_the_results": {"notes": ["Within 1.5 eV of the Fermi level the density of states, per eV and atom and averaged over about 0.1 eV, is highest (0.45) at +1.25 eV. Within 1.5 eV of the Fermi level it is lowest (0.32) at −0.60 eV.", "The remaining notes are on the crystal's structure and ground state.", "Another structure of this formula, a measured one (COD 9012002) in space group Fm-3m, lies 92 meV per atom below the crystal."]}, "run_times": {"this_property": ["Our DFT code, r²SCAN single point with density of states (8 atoms, 7×7×7 k-mesh, 13×13×13 k-mesh for the density of states): 18 s on 4 vCPUs (Intel Xeon)."]}}